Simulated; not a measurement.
{"formula": "LaPN2", "space_group": "C2/c", "property": "electronic permittivity and Born charges", "method": {"name": "HSE06 perturbation theory, with the ions held, on the structure from r²SCAN", "program": "dft", "known_error": "In our tests of HSE06 on 19 crystals without moments, the electronic permittivity was typically 2% from the measured one, and at worst 35% too low."}, "notes": ["The indices and the reflectance, at normal incidence, hold well below the gap and above the vibrations, and the polarisability is by Clausius and Mossotti's relation. A single permittivity is a mean over directions, and the single index and the reflectance follow from the mean electronic permittivity. The principal indices are listed lowest first, and the birefringence is their spread.", "Tensors have x along a and y in the plane of a and b, and a Born tensor is that of the atom at its site's listed position, with a row for each direction of the field.", "The structure's stability wasn't tested in HSE06."], "caution": "Some of these results are doubtful; see the notes after them.", "values": {"electronic_permittivity": 5.33, "refractive_index": 2.31, "principal_refractive_indices": [2.078, 2.303, 2.524], "birefringence": 0.446, "reflectance_below_the_gap": 0.156, "electronic_polarisability_Å3_per_formula_unit": 9.88, "electronic_permittivity_tensor": [[5.77, 0, -0.93], [0, 5.3, 0], [-0.93, 0, 4.91]], "born_charges_e": [{"site": "La", "mean": 4.12, "tensor": [[4.14, 0, -0.33], [0, 3.86, 0], [-0.08, 0, 4.36]]}, {"site": "P", "mean": 1.51, "tensor": [[2.67, 0, -1.66], [0, 1.07, 0], [-1.7, 0, 0.8]]}, {"site": "N", "mean": -2.82, "tensor": [[-3.4, 0.59, 0.99], [0.07, -2.46, -0.3], [0.89, -0.57, -2.58]]}]}, "structure": {"cell": {"a": 7.014, "b": 6.366, "c": 6.986, "beta": 116.06}, "sites": [["La", "4e", 0, 0.1502, 0.25], ["P", "4e", 0, 0.656, 0.25], ["N", "8f", 0.1208, 0.2094, 0.6435]], "relaxed_in": "r²SCAN", "starting_structure": "a calculated one from the Open Quantum Materials Database"}, "ground_state": {"method": "r²SCAN", "program": "dft", "energy_above_hull_meV_per_atom": 203, "magnetic_order": "none"}, "notes_on_the_results": {"notes": ["Those differ slightly, which adds to the error of any difference between the runs, and can by itself fail a check.", "The field's k-mesh was a little too coarse. So HSE06's response is corrected by two thirds of the change that r²SCAN shows from that mesh to a converged one, since HSE06's electronic permittivity changed by about that share in our tests. Uncorrected, the mean electronic permittivity is 5.21.", "Where the gap without exact exchange is narrow or closed, as it is here, HSE06's electronic permittivity can be far off.", "The remaining notes are on the crystal's structure and ground state.", "At its size, the gap in r²SCAN is typically 20 to 40% too narrow, by our tests, and can be under half the real one."]}, "run_times": {"this_property": ["HSE06 single point (8 atoms, 32 k-points): 20 s on 16 vCPUs (Intel Xeon).", "HSE06 DFPT permittivity and Born charges with their ground state (8 atoms, 32 k-points): 6.9 min on 16 vCPUs (Intel Xeon).", "r²SCAN DFPT permittivity and Born charges with their ground state (8 atoms, 32 k-points): 77 s on 4 vCPUs (Intel Xeon).", "r²SCAN DFPT permittivity and Born charges with their ground state (8 atoms, 128 k-points, further k-points of its own for the field's response): 11 s on 16 vCPUs (AMD EPYC).", "Together these used 2.1 vCPU-hours."]}}